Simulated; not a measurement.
{"formula": "MgTi2Ni3", "space_group": "P4/mmm", "property": "orbital make-up of the electronic states", "method": {"name": "r²SCAN, with Löwdin's projections of the states", "program": "our DFT code", "known_error": "In our tests on 61 crystals, our DFT code and VASP agreed within 0.05 eV on a centre and 1 point on a share nine times in ten, but another choice of orbitals often changes a share by 10 to 60% of itself, and typically moves a centre by 0.1 eV, or by 0.3 for an early metal's d and 0.7 for a metal's p."}, "notes": ["Our DFT code projects the states on free atoms' orbitals, made orthogonal by Löwdin's method, and our own script averages over energy, so counts and shares are approximate.", "A shell's centre is the mean energy of the middle 80% of its filled states, over all its element's atoms, and its marks are the means around their 10% and 90% points. Its count includes its share of the bonds, so a formally empty shell has one too.", "Energies are from the Fermi level, and states are counted down to −12 eV, or −17 for Ti 3d. A shell may have gaps between its marks, so its centre is a mean and needn't be a level. Weight in a distant band can pull a mark far out, and the centre too.", "Densities of states are of both spins, and are converged to about 5%, except beside narrow peaks and in dips. Those at the Fermi level are averaged over about 0.1 eV, so beside a steep edge they take in its tail.", "The rest of the states lies in shells that aren't named, such as most elements' outer s, or in no orbital, as between the atoms. Most metals' empty p shells aren't projected on, so their neighbours' counts and shares take in part of that weight."], "caution": "The crystal's structure or ground state is in some doubt; see the notes after the results.", "structure": {"cell": {"a": 3.011, "c": 9.154}, "sites": [["Mg", "1a", 0, 0, 0], ["Ti", "2g", 0, 0, 0.3354], ["Ni", "1d", 0.5, 0.5, 0.5], ["Ni", "2h", 0.5, 0.5, 0.1985]], "relaxed_in": "r²SCAN", "starting_structure": "a calculated one from the Alexandria database"}, "values": {"filled_shells": {"Ti 3d": {"electrons_per_atom": 3.0, "centre_eV": -2.42, "lower_mark_eV": -4.1, "upper_mark_eV": -0.3}, "Ni 3d": {"electrons_per_atom": 8.8, "centre_eV": -2.39, "lower_mark_eV": -3.5, "upper_mark_eV": -1.2}}, "states_at_the_fermi_level_per_eV_per_atom": 0.81, "mean_states_per_eV_per_atom_in_ranges_from_the_fermi_level": {"−1.5 to 0 eV": 0.66, "−0.3 to 0 eV": 0.79, "0 to 0.3 eV": 0.58, "0 to 1.5 eV": 0.94}, "shares_at_the_fermi_level_percent": {"Ti 3d": 45, "Ni 3d": 31, "the rest": 23}, "states_at_the_fermi_level_per_eV_per_atom_of_its_element": {"Ti 3d": 1.1, "Ni 3d": 0.5}}, "ground_state": {"method": "r²SCAN", "program": "our DFT code", "energy_above_hull_meV_per_atom": 37, "magnetic_order": "antiferromagnetic"}, "notes_on_the_results": {"notes": ["Within 1.5 eV of the Fermi level the density of states, per eV and atom and averaged over about 0.1 eV, is highest (1.24) at +0.50 eV. Within 1.5 eV of the Fermi level it is lowest (0.40) at −0.90 eV.", "The remaining notes are on the crystal's structure and ground state.", "Only some starts reach its moments, and DFT often gives such a metal moments that the real one lacks, so this one's may not be real."]}, "run_times": {"this_property": ["Our DFT code, r²SCAN single point with density of states (12 atoms, 256 k-points, 1,792-point k-mesh for the density of states, spin-polarised): 32 s on 16 vCPUs (AMD EPYC)."]}}